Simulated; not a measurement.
{"formula": "C14H10N6S4Zn", "space_group": "P2_12_12", "property": "electric field gradients and quadrupole couplings", "method": {"name": "r²SCAN+rVV10", "program": "dft", "known_error": "In our tests on 74 crystals, 83 quadrupole couplings of various elements lay typically 10% from the measured ones, and within 25% four times in five, though small ones can be far off."}, "notes": ["The gradients are for atoms at rest. Vzz is the tensor's principal value of largest size. A coupling is the size of eQVzz/h, for the isotope's tabulated quadrupole moment Q (Stone, IAEA, INDC(NDS)-0833, 2021). A site's number counts its element's sites in the structure's order.", "Our tests had no ²H, and no ¹⁴N in a molecule. Where water or a CH₃, NH₃ or NH₄ group turns, a measured coupling is an average, and can be far smaller."], "caution": "The crystal's structure or ground state is in some doubt; see the notes after the results.", "structure": {"cell": {"a": 12.85, "b": 12.652, "c": 5.391}, "sites": [["Zn", "2a", 0, 0, 0.1842], ["C", "4c", 0.0343, 0.3807, 0.132], ["C", "4c", 0.0365, 0.4551, 0.9413], ["C", "4c", 0.0817, 0.8233, 0.8363], ["C", "4c", 0.1022, 0.2967, 0.1247], ["C", "4c", 0.109, 0.4448, 0.7505], ["C", "4c", 0.17, 0.0547, 0.5684], ["C", "4c", 0.1766, 0.3604, 0.7536], ["N", "4c", 0.047, 0.8834, 0.9802], ["N", "4c", 0.1107, 0.0511, 0.4029], ["N", "4c", 0.1705, 0.2893, 0.9375], ["H", "4c", 0.0225, 0.6151, 0.2801], ["H", "4c", 0.1033, 0.2334, 0.2596], ["H", "4c", 0.1153, 0.5029, 0.6039], ["H", "4c", 0.217, 0.2228, 0.9279], ["H", "4c", 0.2362, 0.3465, 0.6144], ["S", "4c", 0.1294, 0.7381, 0.6433], ["S", "4c", 0.2468, 0.5581, 0.206]], "relaxed_in": "r²SCAN+rVV10", "starting_structure": "a measured one from the Crystallography Open Database"}, "values": {"sites": {"Zn": {"Vzz_1e21_V_per_m2": 1.47, "asymmetry": 0.44, "isotope": "67Zn", "quadrupole_coupling_size_MHz": 4.33, "highest_NQR_line_MHz": 1.26}, "C1": {"Vzz_1e21_V_per_m2": 2.92, "asymmetry": 0.22}, "C2": {"Vzz_1e21_V_per_m2": 3.62, "asymmetry": 0.27}, "C3": {"Vzz_1e21_V_per_m2": -3.4, "asymmetry": 0.02}, "C4": {"Vzz_1e21_V_per_m2": -3.57, "asymmetry": 0.79}, "C5": {"Vzz_1e21_V_per_m2": 2.89, "asymmetry": 0.23}, "C6": {"Vzz_1e21_V_per_m2": -3.42, "asymmetry": 0.09}, "C7": {"Vzz_1e21_V_per_m2": -3.62, "asymmetry": 0.78}, "N1": {"Vzz_1e21_V_per_m2": -1.85, "asymmetry": 0.06, "Vzz_axis": "towards a neighbouring C", "isotope": "14N", "quadrupole_coupling_size_MHz": 0.912, "highest_NQR_line_MHz": 0.698}, "N2": {"Vzz_1e21_V_per_m2": -2.3, "asymmetry": 0.31, "Vzz_axis": "towards a neighbouring C", "isotope": "14N", "quadrupole_coupling_size_MHz": 1.14, "highest_NQR_line_MHz": 0.941}, "N3": {"Vzz_1e21_V_per_m2": 1.81, "asymmetry": 0.31, "Vzz_axis": "at 90° to the line to its nearest atom, an H", "isotope": "14N", "quadrupole_coupling_size_MHz": 0.892, "highest_NQR_line_MHz": 0.738}, "H1": {"Vzz_1e21_V_per_m2": 2.8, "asymmetry": 0.06, "isotope": "2H", "quadrupole_coupling_size_MHz": 0.193, "highest_NQR_line_MHz": 0.148}, "H2": {"Vzz_1e21_V_per_m2": 2.7, "asymmetry": 0.08, "isotope": "2H", "quadrupole_coupling_size_MHz": 0.187, "highest_NQR_line_MHz": 0.144}, "H3": {"Vzz_1e21_V_per_m2": 2.79, "asymmetry": 0.06, "isotope": "2H", "quadrupole_coupling_size_MHz": 0.193, "highest_NQR_line_MHz": 0.147}, "H4": {"Vzz_1e21_V_per_m2": 2.74, "asymmetry": 0.16, "isotope": "2H", "quadrupole_coupling_size_MHz": 0.189, "highest_NQR_line_MHz": 0.15}, "H5": {"Vzz_1e21_V_per_m2": 2.6, "asymmetry": 0.08, "isotope": "2H", "quadrupole_coupling_size_MHz": 0.18, "highest_NQR_line_MHz": 0.139}, "S1": {"Vzz_1e21_V_per_m2": 20.8, "asymmetry": 0.02, "isotope": "33S", "quadrupole_coupling_size_MHz": 34.9, "highest_NQR_line_MHz": 17.5}, "S2": {"Vzz_1e21_V_per_m2": 21.0, "asymmetry": 0.1, "isotope": "33S", "quadrupole_coupling_size_MHz": 35.3, "highest_NQR_line_MHz": 17.7}}}, "ground_state": {"method": "r²SCAN+rVV10", "program": "dft", "energy_above_hull_meV_per_atom": 227, "magnetic_order": "none"}, "notes_on_the_results": {"notes": ["By Löwdin's projections, N1's p orbital along the axis of Vzz holds 1.47 electrons, and the two across it 1.30 each on average; N2's p orbital along the axis of Vzz holds 1.46 electrons, and the two across it 1.29 each on average; N3's p orbital along the axis of Vzz holds 1.19 electrons, and the two across it 1.35 each on average. These counts move charge from anions to cations, so they compare only between sites with like neighbours, and to about 0.03 electron. In our tests an imbalance of under 0.2 electron followed the gradient poorly.", "The remaining notes are on the crystal's structure and ground state.", "In our tests on crystals of molecules, so narrow a gap in r²SCAN+rVV10 was typically 25 to 40% narrower than HSE06's, which may itself be too narrow."]}, "run_times": {"this_property": ["r²SCAN+rVV10 single point with electric field gradients (70 atoms, 40 k-points): 54 s on 16 vCPUs (Intel Xeon).", "r²SCAN+rVV10 single point (70 atoms, 40 k-points): 38 s on 16 vCPUs (Intel Xeon).", "Together these used 25 vCPU-minutes."]}}